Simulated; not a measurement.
{"film": "W", "face": "W(110)", "precursor": "WCl6", "co_reactants": ["O2", "NH3"], "about": "A calculated cycle of thermal atomic layer deposition (ALD), in growth on one face of the film itself, so it says nothing of nucleation on another material. Its values are calculated, and use a measurement only where they say so. The precursor and the process may never have been tried, and volatility wasn't calculated. * marks an adsorbed species, (g) a gas and (s) a solid. Formulas show which atoms are joined, and no multiple bonds.", "caveat": "In rev-vdW-DF2's tests of this slab with Cl, CO and an adatom, a finer k-mesh than the energies' moved an energy of adsorption by up to 0.04 eV (2.1%), a wider cell (where the site was the same) by 0.010 eV (0.5%), and more held layers by 0.02 eV (0.8%), where the percentages are of those energies' mean size.", "series": ["Thermal ALD on W(110) with O2 and then NH3, in which the metal's precursor changes", "Thermal ALD on W(110) from WCl6, in which the co-reactant changes", "Thermal ALD from WCl6 and O2 and then NH3, in which the film or its face changes"], "conditions": "WCl6 at 10 Pa for 2 s, then O2 at 100 Pa for 10 s, then NH3 at 100 Pa for 10 s, each followed by 5 s in vacuum.", "method": {"slab": "The slab was cut from the crystal at rev-vdW-DF2's lattice (a = 3.172 Å), and is 6.7 Å thick, with its lowest 50% of atoms held.", "dft": "Plane-wave PAW DFT in our DFT code. Each adsorbed fragment and each step was calculated alone on a slab about 11 to 14 Å wide. Learned potentials proposed poses and paths, and rev-vdW-DF2 gave the structures and the adsorbates' harmonic vibrations. r²SCAN+rVV10, optB88-vdW and RPBE are single points on those. optB88-vdW is close kin to rev-vdW-DF2, so their agreement shows little. RPBE has no dispersion, and can leave a molecule unbound on those structures, which acts as a false barrier to its landing, so its kinetics means little for bulky precursors.", "network": "The steps were listed by rule: the loss of each ligand, the scissions of small fragments, chosen transfers of H and of ligands, and the ways to volatile products. A step outside that list may be faster. A metal complex or silane that any of our cycles doses is taken only in the pose in which it lands, even where a step makes it on the face. Some have a form that is lower by 0.2 to about 2 eV, so such a step can be far too slow.", "rates": "Harmonic transition-state theory, on the adsorbates' own modes less a saddle's lowest, with those under 50 cm⁻¹ raised to that, and ideal gases with their full entropy. There's no tunnelling, and equivalent paths count once. Diffusion and a molecule's landing in its adsorbed state are assumed to have no barrier. An atom joins or leaves a solid, with no barrier, as a bare adatom. On a flat face a lone one usually lies well above the solid, so the last ligand may leave more easily at a real step or island. A metal atom can also do so with one of the face's O, as at a kink, and in a further run with one halogen. Either can give etching, which may or may not be real. Where DFT's layers of a compound film's own elements, or of Al or Zn, gather into islands, atoms also pass straight between those and the solids, which can speed etching as well as growth, though a step's values are a lone adatom's. Other atoms first have to leave theirs.", "simulation": "Our own mean-field rate equations, with 15 sites a nm² and nothing fitted to measurements, ran from the clean face for up to 100 cycles. Residues can go on building up for thousands, so even a growth that isn't marked as still changing may later fall, or stop. By-products never return, one with a metal, Si or B but no C or H leaves no faster than its vapour pressure in that functional allows (where it isn't also a reactant, and the calculated solids and 100 Pa of O2 can make it up; RPBE's is often many powers of ten above the others', and can give false etching), and the face keeps its structure. In a cycle, residues stay on top and block the face, and a solid that their chemical potentials favour is only noted. The precursor was also run by itself, on the steps that all its cycles on this face share, and once more with its metal's carbides, nitrides, oxides and phosphides free to grow and one atomic layer of the film within reach. Any carbon of its own can also become graphite, with no barrier, in a third such run, and in no other. In those three its own O, and its N except on a nitride, are crowded as its other fragments are. No other solid has a surface of its own, so the model can miss the growth of an oxide that ends a real window. The cycles ended sooner only where they repeated exactly, or were very slow to integrate. Any others are marked as still changing if their deposit varied by over 5% plus 0.005 atoms a nm² in the last 30, unless they swing. A swing's mean can depend on the time steps. Bare foreign adatoms that are under 1e-20 a site name no solid, unless the face also holds islands of them, or bare carbon chains.", "crowding": "A fragment's binding weakens as in DFT's layers of it, or of one with the same two or more atoms other than H, and steeply beyond the densest, which a small cell can make too sharp for a large ligand. Any other, and NH3, is raised by the layer's spreading pressure times its van der Waals footprint, and if it's volatile by at most its binding. Any attraction in DFT's layers is left out, unless single atoms gather into islands. A gas with a calculated vapour pressure counts as volatile above 1e-4 Pa, a sharp switch that can itself start or stop the growth. Only this cycle's own layers lend their curves, so another cycle on this face may crowd the same fragment differently. A molecule that may lie on top of the layer takes almost no room, so one that evaporates slowly can pile up past a layer. A metal complex's saddle is raised as its reactants are, and any other by the mean of its two sides. There are no hydrogen bonds between unlike species, so NH3 and H2O are hindered too much. In 5678 of our rev-vdW-DF2 calculations of a fragment or a saddle in a layer of another, made after this rule was chosen, the mean rise was 0.52 eV, and 0.80 eV by this rule, whose mean error was 0.50 eV (77% of the rises' mean size). 40% of those layers were of O, CO, Cl or F, and 75% on pure metals. A full layer can jam, since a step's products need their whole size in it, which can give a false lack of growth. Growth can be very sensitive to those sizes: making one residue 7% smaller cut one cycle's a hundredfold, and giving fragments that differ only in H their own sizes, in place of one, moved some onsets by over 200 K, in several functionals alike. The model also assumes that H crowds only H, that bare metal atoms crowd only each other, that a co-reactant's own O, N, halogen, Si, B, Al or Zn species crowd only each other (but for O beside a halide or oxide precursor), and that all the rest crowd each other. In DFT's layers those groups do crowd each other. The assumption stands in for a real layer's defects and for reactions on top of it, so the groups' amounts can add up to more than a real face holds. One further run has a single group."}, "checks_against_measurements": ["This model missed our pass mark against published processes (70% of each outcome right, and temperatures within 50 K, better than guessing their median and 75% in order). So did an earlier version, whose cases guided its changes. It ran at its own doses, on flat faces, and is fitted to no case, but wasn't built blind to any. Growth counted, self-limited or not, at any temperature that the paper tried, unless one foreign solid stayed favoured. The figures are rev-vdW-DF2's. Its new cases are too few for a pass. Of 6 processes that grew the metal, it grew it in 3, but all of those are just old cases with one more dose. In 6 that grew an oxide or a nitride, it grew no metal, but nothing else either. For 7 precursors, its temperatures of decomposition were a mean 219 K from the published ones (42% of the absolute temperature; +162 K with its sign), or 120 K (23%; +40 K) if their carbon can become graphite, against 85 K for guessing their median. Many of the published ones are only upper bounds, and one is disputed. On the old cases, which are no test of the changes, it grew the metal in 19 of the 24 that did (RPBE in 4, and rev-vdW-DF2 in 2 if every adsorbate crowds every other), and wrongly in 3 of the 11 that didn't. It was off by 78 K (16%; +58 K) in 18 lowest reported temperatures of growth, against 47 K for guessing, and by 267 K (50%; +255 K) in 8 of decomposition, or 126 K (24%; +37 K) with graphite, against 86 K. Temperatures outside 50 to 650 °C count as those ends, and without graphite 9 of the 15 precursors didn't decompose below 650 °C. Most of the processes that grew the metal burn the ligands of Ru, Rh or Ir, and none confirms the model's growth from a chloride, or of a silicide or an aluminide.", "The model also missed our pass mark on published processes for Co, Cu, Ni, Pt, W and four nitrides, with no silicide or aluminide among them. They were listed beforehand, but the model was then changed after runs on closely related cycles, and a few weren't calculated. In rev-vdW-DF2 it grew the metal in 13 of 15 that did (7 if every adsorbate crowds every other, and 4 in RPBE), though two of those were only a Cu precursor's own decomposition. The count stayed at 13 until more of nitrogen's steps were added, which made it 14, but that came after these results had been seen, so the gain is no test. It grew the metal in just 2 of 12 more that had been set aside as poorer tests. It grew a conducting nitride in 2 of 10 that did, and only from 450 °C. Of 28 that gave an oxide, another nitride or nothing, it wrongly grew the conductor in 11 (4 with that crowding), and nothing in 14. With O₂ or O₃ as the only co-reactant, all 12 processes of Co, Cu, Ni and W really gave oxides, but it gave the metal in 7. It was off by a mean 122 K (23% of the absolute temperature; +89 K with its sign) in 11 lowest reported temperatures of growth, most of all on the nitrides, against 79 K for guessing their median. In 11 temperatures of decomposition, many only bounds and none on Cu or Ni, it was off by 264 K (51%; +264 K), or 135 K (26%; +84 K) with graphite, against 66 K. Those figures count as 650 °C the 2 that didn't grow below that, and the 7 that didn't decompose (1 with graphite).", "Against the tabulated enthalpies of 26 whole reactions of 12 precursors (halides, carbonyls and RuO₄), for each molecule of precursor, the mean absolute error was 1.57 eV (47% of the mean size) in rev-vdW-DF2, 1.59 (47%) in r²SCAN+rVV10, 1.94 (57%) in optB88-vdW and 1.76 (52%) in RPBE. Every one was too far uphill in every method, so the methods' spread doesn't show this error. VASP repeated three of them in all but RPBE, and was a further 0.05 to 0.36 eV uphill (2% to 13% of the error). In rev-vdW-DF2, 93 differences between them of over 0.3 eV (5.1 on average) were 15% off, and 95% had the right sign. So rev-vdW-DF2 missed our pass mark (0.5 eV and 15%). For 3 that burn two precursors' ligands, the mean absolute error was 5.53 eV (8.9% of the mean size) in rev-vdW-DF2, 4.46 (7.1%) in r²SCAN+rVV10, 5.67 (9.1%) in optB88-vdW and 4.88 (7.8%) in RPBE. So rev-vdW-DF2 missed our pass mark (the same).", "Against 15 barriers of small molecules on Ru, Rh, Ir and NiAl, derived from measurements (three are those of functionals that match molecular beams, one of them RPBE), the mean absolute error was 0.41 eV (46% of the mean size) in rev-vdW-DF2, 0.50 (55%) in r²SCAN+rVV10, 0.35 (39%) in optB88-vdW and 0.16 (18%) in RPBE. On average rev-vdW-DF2 put the 7 from the gas 0.56 eV (77%) too low, the 5 splittings on the surface 0.29 eV (31%) too low and the 3 recombinations 0.28 eV (22%) too high. In rev-vdW-DF2, 29 differences between them of over 0.2 eV (0.87 on average) were 58% off, and 86% had the right sign. So rev-vdW-DF2 missed our pass mark (0.2 eV and 25%, with differences under 50% off and 85% right in sign). RPBE met it. Trends between faces are barely tested. No measured case had a halogen, a precursor or a large ligand, or was on Mo or a silicide.", "Against 9 binding energies of H, O and small molecules on Ru, Rh and Ir, derived from measurements, the mean absolute error was 0.33 eV (29% of the mean size) in rev-vdW-DF2, 0.49 (43%) in r²SCAN+rVV10, 0.33 (29%) in optB88-vdW and 0.29 (25%) in RPBE. In rev-vdW-DF2, all of them were too strong. RPBE's error is mostly that of NH₃ and two alkanes, which it binds too weakly or not at all. In rev-vdW-DF2, 7 differences between them of over 0.2 eV (0.61 on average) were 25% off, and 100% had the right sign. So rev-vdW-DF2 missed our pass mark (0.2 eV and 25%, with differences under 50% off and 85% right in sign). Trends between faces are barely tested. No measured case had a halogen, a precursor or a large ligand, or was on Mo or a compound."], "this_network": {"fragments": 36, "steps": {"with a saddle": 48, "with no saddle on their lowest proposed path": 3, "with an estimated top": 4, "dropped, since a fragment of theirs falls apart by itself": 1}, "layers": 9}, "how_steps_are_given": "Each functional's list is the reaction energy and the barrier (electronic, in eV), and log10 of the rate constant per second at 200, 300 and 400 °C. All are for the bare face, and count from reactants that lie apart, so crowding changes them. A rate is the constant times each reactant's coverage, and a landing's is for one site at its dose's pressure. The bonds and the prefactor are rev-vdW-DF2's, and the prefactor goes with the electronic barrier at 300 °C. The lists of fastest steps rank only scissions, chosen transfers and desorption, and not additions or most other reverse steps, which may be faster.", "cycle": {"simulation": "rev-vdW-DF2's at 400 °C", "outcome": "no growth of W, with solid W17O47 favoured", "route": "A closed route for one unit of film, which doesn't run at any useful rate. It's pieced together from the commonest steps in any of that simulation's cycles, with a preference for taking up a co-reactant and for ordinary by-products. On balance this route takes up no O2.", "net": {"reaction": "WCl6(g) + 2 NH3(g) → W(s) + N2(g) + 6 HCl(g)", "electronic energy, and free energy at 200, 300 and 400 °C with each gas at 1 bar, in eV": {"rev-vdW-DF2": [2.96, -0.32, -0.87, -1.43], "r²SCAN+rVV10": [3.14, -0.14, -0.69, -1.25], "optB88-vdW": [3.23, -0.05, -0.6, -1.16], "RPBE": [2.36, -0.92, -1.47, -2.03]}, "agreement": "The functionals agree on the sign at 300 °C, where they differ by up to 0.87 eV, or 96% of its mean size.", "by_other_methods": {"about": "Enthalpy at 298 K, partly from measurement. The gases and the solid's free atoms are in each method, in Gaussians, with rev-vdW-DF2's vibrations. The atoms condense by their elements' measured enthalpies of sublimation (CRC Handbook, 2000), and a compound forms from its elements in rev-vdW-DF2. It has no spin–orbit coupling, whose lowering of a heavy atom would put deposition further downhill. No rate or simulation uses it. Against the tabulated enthalpies of 12 reductions of gaseous halides and oxides by H₂, the mean absolute error was 0.46 eV (20% of the mean size) in ωB97M-V, 0.55 (23%) in ωB97M(2) and 0.35 (15%) in CCSD(T). So ωB97M-V missed our pass mark (0.5 eV and 15%). On the 26 reactions by which the slabs' methods were checked, the mean absolute error was 0.72 eV (21% of the mean size) in ωB97M-V, 0.85 (25%) in ωB97M(2) and 0.32 (9.4%) in CCSD(T). On the 3 that burn ligands, the mean absolute error was 1.68 eV (2.7% of the mean size) in ωB97M-V, 1.68 (2.7%) in ωB97M(2) and 0.32 (2.1%) in CCSD(T) (on the 1 that gave a value). No scored case had Rh or Ir.", "enthalpy_at_25_°C_eV": {"CCSD(T)": 0.81, "ωB97M-V": 0.65, "ωB97M(2)": 1.28}}}, "doses": [{"dose": "WCl6", "sum": "WCl6(g) + 6 H* → W(s) + 6 HCl(g)", "steps": [{"step": "WCl6(g) → WCl6*", "rev-vdW-DF2": [-3.15, 0.0, 3.6, 3.6, 3.5], "r²SCAN+rVV10": [-3.8, 0.0, 3.6, 3.6, 3.5], "optB88-vdW": [-3.18, 0.0, 3.6, 3.6, 3.5], "RPBE": [-1.64, 0.0, 3.6, 3.6, 3.5]}, {"step": "WCl6* + H* → WCl5* + HCl*", "times": "6", "note": "Its top isn't a converged saddle, but is held where a learned potential's was. In DFT further bonds parted beyond its top.", "rev-vdW-DF2": [-1.59, 7.3, 8.2, 8.9], "r²SCAN+rVV10": [-1.48, 0.39, 8.5, 9.2, 9.8], "optB88-vdW": [-1.42, 0.52, 7.1, 8.1, 8.8], "RPBE": [-1.04, 0.42, 8.2, 9.0, 9.6], "log10_prefactor": 12.7}, {"step": "WCl5* → WCl4* + Cl*, with no saddle by assumption", "times": "6", "note": "Many starts of WCl5* fell apart as they relaxed on the learned potential PET-MAD, so the simulation lets it split and rejoin with no saddle, beside any path that has one. DFT didn't test that.", "reaction_energy_eV": {"rev-vdW-DF2": -0.87, "r²SCAN+rVV10": -0.96, "optB88-vdW": -0.84, "RPBE": -0.74}}, {"step": "WCl4* → WCl3* + Cl*", "note": "In DFT further bonds parted beyond its top.", "rev-vdW-DF2": [-0.52, 0.02, 12.6, 12.6, 12.6], "r²SCAN+rVV10": [-0.58, 0.0, 12.8, 12.8, 12.8], "optB88-vdW": [-0.53, 0.03, 12.5, 12.5, 12.6], "RPBE": [-0.84, 0.07, 12.1, 12.2, 12.3], "bonds_at_the_saddle": "W–Cl 2.79 Å", "log10_prefactor": 12.8}, {"step": "WCl3* → WCl2* + Cl*", "rev-vdW-DF2": [-0.89, 0.41, 8.5, 9.3, 9.8], "r²SCAN+rVV10": [-1.0, 0.43, 8.3, 9.1, 9.6], "optB88-vdW": [-0.84, 0.41, 8.5, 9.3, 9.8], "RPBE": [-0.68, 0.56, 6.9, 7.9, 8.6], "bonds_at_the_saddle": "W–Cl 2.46 Å", "log10_prefactor": 12.8}, {"step": "WCl2* → WCl* + Cl*", "rev-vdW-DF2": [0.08, 0.74, 5.3, 6.7, 7.7], "r²SCAN+rVV10": [-0.05, 0.8, 4.7, 6.2, 7.3], "optB88-vdW": [0.09, 0.75, 5.3, 6.7, 7.7], "RPBE": [-0.1, 0.79, 4.8, 6.3, 7.3], "bonds_at_the_saddle": "W–Cl 3.09 Å", "log10_prefactor": 13.2}, {"step": "WCl* → W* + Cl*", "rev-vdW-DF2": [-0.03, 0.47, 7.5, 8.4, 9.0], "r²SCAN+rVV10": [-0.03, 0.55, 6.6, 7.6, 8.3], "optB88-vdW": [0.03, 0.49, 7.3, 8.2, 8.8], "RPBE": [0.32, 0.77, 4.3, 5.7, 6.7], "bonds_at_the_saddle": "W–Cl 2.92 Å", "log10_prefactor": 12.5}, {"step": "WCl4* + 2 Cl* → WCl6*, with no saddle by assumption", "times": "5", "note": "Many starts of WCl6* fell apart as they relaxed on the learned potential PET-MAD, so the simulation lets it split and rejoin with no saddle, beside any path that has one. DFT didn't test that.", "reaction_energy_eV": {"rev-vdW-DF2": 4.83, "r²SCAN+rVV10": 5.08, "optB88-vdW": 4.57, "RPBE": 3.95}}, {"step": "HCl* → HCl(g)", "times": "6", "rev-vdW-DF2": [0.34, 0.34, 10.9, 11.4, 11.7], "r²SCAN+rVV10": [0.43, 0.43, 10.0, 10.6, 11.1], "optB88-vdW": [0.35, 0.35, 10.8, 11.3, 11.6], "RPBE": [-0.07, 0.0, 13.0, 13.1, 13.1], "log10_prefactor": 14.4}, {"step": "W* → W(s)", "reaction_energy_eV": {"rev-vdW-DF2": -1.3, "r²SCAN+rVV10": -1.36, "optB88-vdW": -1.22, "RPBE": -1.2}}]}, {"dose": "NH3", "sum": "2 NH3(g) → N2(g) + 6 H*", "steps": [{"step": "NH3(g) → NH3*", "times": "2", "rev-vdW-DF2": [-1.21, 0.0, 5.3, 5.2, 5.2], "r²SCAN+rVV10": [-1.33, 0.0, 5.3, 5.2, 5.2], "optB88-vdW": [-1.2, 0.0, 5.3, 5.2, 5.2], "RPBE": [-0.76, 0.0, 5.3, 5.2, 5.2]}, {"step": "NH3* + N* → NH2* + NH*", "times": "2", "rev-vdW-DF2": [-0.66, 0.54, 7.7, 8.4, 8.9], "r²SCAN+rVV10": [-0.66, 0.58, 7.2, 8.0, 8.6], "optB88-vdW": [-0.64, 0.56, 7.4, 8.2, 8.7], "RPBE": [-0.48, 0.65, 6.5, 7.4, 8.1], "bonds_at_the_saddle": "N–H 1.23 Å, N–H 1.42 Å", "log10_prefactor": 13.1}, {"step": "NH2* → NH* + H*", "times": "2", "rev-vdW-DF2": [-0.98, 0.58, 9.0, 9.8, 10.3], "r²SCAN+rVV10": [-1.17, 9.7, 10.3, 10.8], "optB88-vdW": [-0.92, 0.66, 8.1, 9.0, 9.7], "RPBE": [-0.89, 0.66, 8.2, 9.1, 9.7], "bonds_at_the_saddle": "N–H 1.23 Å", "log10_prefactor": 14.8}, {"step": "NH* → H* + N*", "times": "4", "rev-vdW-DF2": [-0.22, 1.24, 1.7, 3.7, 5.2], "r²SCAN+rVV10": [-0.34, 1.28, 1.3, 3.4, 4.9], "optB88-vdW": [-0.2, 1.29, 1.2, 3.3, 4.8], "RPBE": [-0.24, 1.24, 1.7, 3.7, 5.2], "bonds_at_the_saddle": "N–H 1.36 Å", "log10_prefactor": 14.7}, {"step": "2 N* → N2*", "rev-vdW-DF2": [2.17, 2.52, -13.3, -8.6, -5.3], "r²SCAN+rVV10": [2.31, 2.74, -15.6, -10.6, -7.0], "optB88-vdW": [2.24, 2.54, -13.4, -8.8, -5.5], "RPBE": [2.15, 2.49, -12.9, -8.3, -5.1], "bonds_at_the_saddle": "N–N 1.79 Å", "log10_prefactor": 13.5}, {"step": "N2* → N2(g)", "rev-vdW-DF2": [1.7, 1.7, -1.6, 1.5, 3.6], "r²SCAN+rVV10": [2.02, 2.02, -5.1, -1.4, 1.2], "optB88-vdW": [1.55, 1.55, 0.0, 2.8, 4.8], "RPBE": [0.9, 0.9, 6.9, 8.5, 9.7], "log10_prefactor": 16.4}]}]}, "competing_reactions": {"fastest_steps_of_each_reactant_and_ligand": {"WCl6*": [{"step": "WCl6* → WCl4* + 2 Cl*, with no saddle by assumption", "note": "Many starts of WCl6* fell apart as they relaxed on the learned potential PET-MAD, so the simulation lets it split and rejoin with no saddle, beside any path that has one. DFT didn't test that.", "reaction_energy_eV": {"rev-vdW-DF2": -4.83, "r²SCAN+rVV10": -5.08, "optB88-vdW": -4.57, "RPBE": -3.95}}, {"step": "WCl6* → WCl5* + Cl*", "rev-vdW-DF2": [-3.97, 0.14, 11.3, 11.6, 11.7], "r²SCAN+rVV10": [-4.12, 0.13, 11.4, 11.7, 11.8], "optB88-vdW": [-3.73, 0.11, 11.7, 11.9, 12.0], "RPBE": [-3.22, 0.0, 13.0, 13.1, 13.0], "bonds_at_the_saddle": "W–Cl 3.34 Å", "log10_prefactor": 12.8}, {"step": "WCl6* + H* → WCl5* + HCl*", "values": "as above"}, {"step": "WCl6* → WCl6(g)", "rev-vdW-DF2": [3.15, 3.15, -17.0, -11.4, -7.4], "r²SCAN+rVV10": [3.8, 3.8, -24.0, -17.1, -12.3], "optB88-vdW": [3.18, 3.18, -17.4, -11.7, -7.7], "RPBE": [1.64, 1.64, -1.0, 1.9, 3.8], "log10_prefactor": 16.3}], "O2*": [{"step": "O2* → 2 O*, with no saddle by assumption", "note": "Many starts of O2* fell apart as they relaxed on the learned potential PET-MAD, so the simulation lets it split and rejoin with no saddle, beside any path that has one. DFT didn't test that.", "reaction_energy_eV": {"rev-vdW-DF2": -6.97, "r²SCAN+rVV10": -7.58, "optB88-vdW": -6.98, "RPBE": -6.43}}, {"step": "O2* → 2 O*", "rev-vdW-DF2": [-6.97, 0.11, 11.4, 11.6, 11.7], "r²SCAN+rVV10": [-7.58, 0.09, 11.6, 11.8, 11.9], "optB88-vdW": [-6.98, 0.1, 11.5, 11.6, 11.8], "RPBE": [-6.43, 0.18, 10.6, 10.9, 11.2], "bonds_at_the_saddle": "O–O 1.30 Å", "log10_prefactor": 12.5}, {"step": "O2* → O2(g)", "rev-vdW-DF2": [1.62, 1.62, -0.9, 2.0, 4.0], "r²SCAN+rVV10": [1.41, 1.41, 1.3, 3.8, 5.5], "optB88-vdW": [1.65, 1.65, -1.2, 1.7, 3.7], "RPBE": [1.17, 1.17, 3.9, 5.9, 7.3], "log10_prefactor": 16.2}], "NH3*": [{"step": "NH3* + N* → NH2* + NH*", "values": "as above"}, {"step": "NH3* → NH2* + H*", "rev-vdW-DF2": [-0.87, 0.86, 4.8, 6.1, 7.0], "r²SCAN+rVV10": [-1.01, 0.85, 4.9, 6.1, 7.0], "optB88-vdW": [-0.84, 0.92, 4.1, 5.5, 6.5], "RPBE": [-0.72, 1.0, 3.3, 4.8, 5.9], "bonds_at_the_saddle": "N–H 1.33 Å", "log10_prefactor": 13.6}, {"step": "NH3* → NH3(g)", "rev-vdW-DF2": [1.21, 1.21, 3.5, 5.5, 6.9], "r²SCAN+rVV10": [1.33, 1.33, 2.2, 4.4, 6.0], "optB88-vdW": [1.2, 1.2, 3.6, 5.6, 7.0], "RPBE": [0.76, 0.76, 8.3, 9.5, 10.3], "log10_prefactor": 16.2}]}, "the_precursor_alone": {"about": "One dose and purge of the precursor on the clean face at 400 °C, in rev-vdW-DF2's simulation.", "gases_given_off_less_taken_up_per_nm2": {"WCl6(g)": -16, "WCl5(g)": 14, "Cl2(g)": 6.8, "WCl4(g)": 0.17}, "left_on_each_nm2": {"Cl*": 10}, "doubt": "For its gases to leave at 400 °C, the model's crowding has to weaken their binding: WCl5's by at least 3.1 eV and Cl2's by at least 3.4 eV. On a real face they may stay, or react in another way.", "one_of_its_routes": "WCl6(g) → WCl5(g) + 1/2 Cl2(g)", "steps": [{"step": "WCl6(g) → WCl6*", "values": "as above"}, {"step": "WCl6* → WCl5* + Cl*", "values": "as above"}, {"step": "WCl5* → WCl5(g)", "rev-vdW-DF2": [5.7, 5.7, -41.7, -31.3, -24.0], "r²SCAN+rVV10": [6.14, 6.14, -46.4, -35.2, -27.3], "optB88-vdW": [5.54, 5.54, -40.0, -29.9, -22.8], "RPBE": [3.6, 3.6, -19.3, -12.8, -8.3], "log10_prefactor": 18.8}, {"step": "2 Cl* → Cl2(g)", "times": "1/2", "note": "No minimum was found for Cl2*, whose pieces stand for it.", "rev-vdW-DF2": [5.7, 5.7, -43.9, -33.5, -26.2], "r²SCAN+rVV10": [6.27, 6.27, -50.1, -38.6, -30.5], "optB88-vdW": [5.64, 5.64, -43.4, -33.0, -25.8], "RPBE": [4.76, 4.76, -34.0, -25.3, -19.2], "log10_prefactor": 16.6}]}, "by_thermodynamics": {"about": "Each reactant's most favourable overall reaction by itself or with the film, whatever its rate, among the calculated solids and this network's gases, by rev-vdW-DF2's free energy at 300 °C.", "WCl6": {"reaction": "W(s) + WCl6(g) → 2 WCl3(s)", "electronic energy, and free energy at 200, 300 and 400 °C with each gas at 1 bar, in eV": {"rev-vdW-DF2": [-1.17, -0.21, -0.03, 0.16], "r²SCAN+rVV10": [-1.44, -0.48, -0.29, -0.11], "optB88-vdW": [-1.47, -0.32, -0.14], "RPBE": [0.65, 1.61, 1.8, 1.98]}}, "O2": {"reaction": "0.7234 W(s) + O2(g) → 0.04255 W17O47(s)", "electronic energy, and free energy at 200, 300 and 400 °C with each gas at 1 bar, in eV": {"rev-vdW-DF2": [-6.19, -5.28, -5.1, -4.92], "r²SCAN+rVV10": [-6.32, -5.42, -5.24, -5.06], "optB88-vdW": [-6.47, -5.56, -5.38, -5.2], "RPBE": [-5.42, -4.51, -4.33, -4.15]}, "agreement": "The functionals agree on the sign at 300 °C, where they differ by up to 1.05 eV, or 21% of its mean size."}, "NH3": {"reaction": "2 W(s) + NH3(g) → W2N(s) + 3/2 H2(g)", "electronic energy, and free energy at 200, 300 and 400 °C with each gas at 1 bar, in eV": {"rev-vdW-DF2": [0.04, -0.4, -0.43, -0.46], "r²SCAN+rVV10": [0.22, -0.22, -0.25, -0.29], "optB88-vdW": [-0.04, -0.48, -0.54], "RPBE": [0.71, 0.27, 0.24, 0.21]}}}, "decomposition_in_the_gas": {"method": "Single points in Gaussian bases in our DFT code, on PBE0-D3(BJ) structures, for the single steps that a search with the learned potential OrbMol-v2 found likeliest. Saddles have transition-state theory's rates, and bonds that break without one a ceiling, from rejoining at every collision. The rates are for 10 Pa of the vapour in 100 Pa of N2, and are forward ones alone, so less is lost where the products rejoin. Surfaces, chains and routes of several steps aren't counted, and can be far faster. Against 5 measured rates of silanes' and aluminium alkyls' eliminations at high pressure, the rates were off by a mean factor of 18.1 in ωB97M-V, 19.8 in PBE0-D3(BJ) and 86.0 in r²SCAN-D4. As free-energy barriers, in ωB97M-V, 8 differences between them of over 0.2 eV (0.68 on average) were 29% off, and 100% had the right sign. So ωB97M-V missed our pass mark (tenfold, with differences under 50% off and 85% right in sign). No transition metal's rate was checked, nor the slowing at low pressure. These rates aren't in the simulation.", "WCl6": {"fastest_at_400_°C": "WCl6 → WCl5 + Cl", "log10 of a ceiling on the calculated channels' forward rate per second at 200, 300 and 400 °C": {"ωB97M-V": [-2.4, 0.5, 2.3], "PBE0-D3(BJ)": [-5.5, -1.7, 0.7], "r²SCAN-D4": [-8.5, -4.0, -1.0], "ωB97M(2)": [-4.7, -1.1, 1.1], "CCSD(T)": [-3.7, -0.4, 1.6]}}, "O2": {"fastest_at_400_°C": "O2 → 2 O", "log10 of a ceiling on the calculated channels' forward rate per second at 200, 300 and 400 °C": {"ωB97M-V": [-48.3, -38.7, -32.0], "PBE0-D3(BJ)": [-49.1, -39.4, -32.5], "r²SCAN-D4": [-51.4, -41.2, -34.1], "ωB97M(2)": [-47.9, -38.4, -31.7], "CCSD(T)": [-45.8, -36.6, -30.2]}}, "NH3": {"fastest_at_400_°C": "NH3 → NH2 + H", "log10 of a ceiling on the calculated channels' forward rate per second at 200, 300 and 400 °C": {"ωB97M-V": [-38.2, -29.6, -23.6], "PBE0-D3(BJ)": [-36.8, -28.6, -22.7], "r²SCAN-D4": [-36.3, -28.1, -22.3], "ωB97M(2)": [-38.4, -29.8, -23.8], "CCSD(T)": [-37.9, -29.4, -23.5]}}}}, "simulated_growth": {"about": "Simulated every 25 °C. Growth is the metal's atoms a nm² in the last cycle, and counts from 0.15. It's unlimited, as in chemical vapour deposition, if it's over 30 or if a dose of the precursor by itself still deposits over a quarter as much after 200 to 1,900 s of it, on the shared steps, which lack any traps or routes that this cycle's add. That deposit may then still be changing, by tenfold or more. What one reactant deposits otherwise is named at about that share, and etching is a net loss of the metal. Such rates assume an endless supply of gas. Self-limited growth needn't be saturated, since the cycle may clear the residues that stop a reactant by itself. A window is where growth is self-limited, the metal's share of the deposit is within 9 at.% of the film's, the precursor doesn't go on depositing with its residues, and no foreign solid is named. One is named only if it's favoured at the end of every dose (in unlimited growth, of the precursor's), among the elements and the incomplete set of compounds, nearly all binary, that were calculated. The face also has to hold over one atom a nm² of each of its foreign elements, even if only in whole ligands, so a solid may be favoured within a window too. Of several, the one that gains most for each of its atoms is named, though another may be more stable. All four functionals put every checked deposition from a halide, a carbonyl or RuO4 too far uphill, by about half of its enthalpy's mean size, so a lack of growth, or etching, may be false even where they agree.", "doubt": "WCl5 leaves as fast as its vapour pressure in the model allows at 50 °C in optB88-vdW. That rate is an upper bound, and the pressure can be several powers of ten off, so any etching, onset or end of growth there is unsure. Near or below the simulated amounts of NH*, N* and O*, DFT's layers rebuild the face or react, so their saturation is unsure, and a real face may go on reacting.", "rev-vdW-DF2": {"outcomes": {"50 to 650 °C": "no growth of W, with solid W17O47 favoured"}, "°C": [100, 150, 200, 250, 300, 350, 400], "W in a cycle": [0, 0, 0, 0, 0, 0, 0], "W from the precursor alone": [0, 0, 0, 0, 0, 0, 0], "at_400_°C_where_the_cycles_give_no_growth": {"left_on_each_nm2": {"O*": 19, "N*": 8.2}}}, "r²SCAN+rVV10": {"outcomes": {"50 °C": "no growth of W, with solid W17O47 favoured", "75 °C": "no growth of W, with solid WO3 favoured", "100 °C": "no growth of W, with solid W17O47 favoured", "125 °C": "no growth of W, with solid WO3 favoured", "150 to 650 °C": "no growth of W, with solid W17O47 favoured"}, "°C": [100, 150, 200, 250, 300, 350, 400], "W in a cycle": [0, 0, 0, 0, 0, 0, 0], "W from the precursor alone": [0, 0, 0, 0, 0, 0, 0], "at_400_°C_where_the_cycles_give_no_growth": {"left_on_each_nm2": {"O*": 19, "N*": 9.7}}}, "optB88-vdW": {"outcomes": {"50 to 650 °C": "no growth of W, with solid W17O47 favoured"}, "°C": [100, 150, 200, 250, 300, 350, 400], "W in a cycle": [0, 0, 0, 0, 0, 0, 0], "W from the precursor alone": [0, 0, 0, 0, 0, 0, 0], "at_400_°C_where_the_cycles_give_no_growth": {"left_on_each_nm2": {"O*": 19, "N*": 8.2}}}, "RPBE": {"outcomes": {"50 to 125 °C": "no growth of W, with solid WO3 favoured", "150 °C": "no growth of W, with solid W17O47 favoured", "175 to 225 °C": "no growth of W, with solid WO3 favoured", "250 °C": "no growth of W, with solid W17O47 favoured", "275 to 300 °C": "no growth of W, with solid WO3 favoured", "325 to 350 °C": "no growth of W, with solid W17O47 favoured", "375 °C": "no growth of W, with solid WO3 favoured", "400 to 450 °C": "no growth of W, with solid W17O47 favoured", "475 °C": "no growth of W, with solid WO3 favoured", "500 to 650 °C": "no growth of W, with solid W17O47 favoured"}, "°C": [100, 150, 200, 250, 300, 350, 400], "W in a cycle": [0, 0, 0, 0, 0, 0, 0], "W from the precursor alone": [0, 0, 0, 0, 0, -0.012, -0.24], "at_400_°C_where_the_cycles_give_no_growth": {"left_on_each_nm2": {"O*": 14, "N*": 7.4}}}, "rev-vdW-DF2, if every adsorbate crowds every other": {"50 to 650 °C": "no growth of W, with solid W17O47 favoured"}, "rev-vdW-DF2, if a metal atom can join or leave the film with one halogen, as at a kink": {"50 to 650 °C": "no growth of W, with solid W17O47 favoured"}}, "one_simulated_cycle": {"about": "Cycle 3 of rev-vdW-DF2's simulation at 400 °C, on each nm². Only the largest amounts are given.", "doses": [{"dose": "WCl6", "gases_given_off_less_taken_up": {"N2(g)": 0.15, "O2(g)": 0.034}, "left_after_its_purge": {"O*": 19, "N*": 7.9}}, {"dose": "O2", "gases_given_off_less_taken_up": {"N2(g)": 0.13, "O2(g)": -0.12}, "left_after_its_purge": {"O*": 19, "N*": 7.7}}, {"dose": "NH3", "gases_given_off_less_taken_up": {"H2(g)": 57, "NH3(g)": -38, "N2(g)": 19, "O2(g)": 0.08}, "left_after_its_purge": {"O*": 19, "N*": 8.2}}]}, "simulated_window_up_to_400_°C": {"rev-vdW-DF2": "none", "r²SCAN+rVV10": "none", "optB88-vdW": "none", "RPBE": "none", "agreement": "No functional has one.", "rev-vdW-DF2, if every adsorbate crowds every other": "none", "rev-vdW-DF2, if a metal atom can join or leave the film with one halogen, as at a kink": "none"}}